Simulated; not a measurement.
{"material": "ScPtGa", "structure_type": "space group Pnma", "space_group": "Pnma (62)", "method": "Plane-wave PAW DFT, on a perfect, fully ordered crystal. r²SCAN, PBEsol and RPBE each relaxed it at 0 K within its space group, and searched its primitive cell for a lower electronic or magnetic state. Each keeps its own lattice. The main method is r²SCAN, whose lattice and moments any further method takes, with no such search. Spin–orbit coupling is left out unless it's named. The linearised Boltzmann equation was solved with harmonic phonons and their couplings from density-functional perturbation theory. It leaves out thermal expansion, anharmonicity, defects, and scattering by other electrons or by spins. A mean resistivity is that of the mean conductivity. A mean free path is the Fermi surface's ρλ over the resistivity, unless it's weighted by the current.", "lab_check": "This method missed its lab check. At room temperature the main method differed from the measured phonon-limited resistivities of 10 compounds by a factor of 1.6 on average (7 too low). Studies of one compound can differ by 70%. It differed from 16 less certain values, most of which include defects' resistance, by a factor of 1.9 on average (15 too low).", "conventional_cell_by_method": {"r²SCAN": {"a_A": 6.3662, "b_A": 4.3359, "c_A": 7.506}, "PBEsol": {"a_A": 6.2665, "b_A": 4.3255, "c_A": 7.4889}, "RPBE": {"a_A": 6.453, "b_A": 4.401, "c_A": 7.6338}}, "primitive_cell_in_r²SCAN": {"vectors_A": [[6.3662, 0.0, 0.0], [0.0, 4.3359, 0.0], [0.0, 0.0, 7.506]], "fractional_sites": [["Sc", 0.0103, 0.25, 0.2071], ["Sc", 0.4897, 0.75, 0.7071], ["Sc", 0.9897, 0.75, 0.7929], ["Sc", 0.5103, 0.25, 0.2929], ["Pt", 0.2674, 0.25, 0.9072], ["Pt", 0.2326, 0.75, 0.4072], ["Pt", 0.7326, 0.75, 0.0928], ["Pt", 0.7674, 0.25, 0.5928], ["Ga", 0.1855, 0.25, 0.5781], ["Ga", 0.3145, 0.75, 0.0781], ["Ga", 0.8145, 0.75, 0.4219], ["Ga", 0.6855, 0.25, 0.9219]]}, "by_method": {"r²SCAN": {"resistivity_uohm_cm": {"295 K": {"along a": 22.5, "along b": 26.6, "along c": 41.1, "mean": 28.2}, "373 K": {"along a": 28.7, "along b": 34.0, "along c": 52.6, "mean": 36.0}, "673 K": {"along a": 52.1, "along b": 61.6, "along c": 97.1, "mean": 65.6}}, "at_295_K": {"mean_free_path_nm": {"along a": 4.28, "along b": 5.07, "along c": 5.57}, "current_weighted_mean_free_path_nm": {"along a": 4.94, "along b": 5.55, "along c": 6.43}}, "on_the_0_K_Fermi_surface": {"electron_phonon_coupling": 0.499, "transport_coupling": {"along a": 0.607, "along b": 0.493, "along c": 0.489}, "log_mean_phonon_meV": 10.5, "squared_plasma_energy_eV2": {"along a": 30.4, "along b": 21.2, "along c": 13.6}}}, "PBEsol": {"resistivity_uohm_cm": {"295 K": {"along a": 23.1, "along b": 27.0, "along c": 43.1, "mean": 29.0}, "373 K": {"along a": 29.5, "along b": 34.6, "along c": 55.2, "mean": 37.1}, "673 K": {"along a": 53.4, "along b": 63.2, "along c": 102.0, "mean": 67.6}}, "at_295_K": {"mean_free_path_nm": {"along a": 4.01, "along b": 4.88, "along c": 5.34}, "current_weighted_mean_free_path_nm": {"along a": 4.65, "along b": 5.34, "along c": 6.09}}, "on_the_0_K_Fermi_surface": {"electron_phonon_coupling": 0.491, "transport_coupling": {"along a": 0.626, "along b": 0.486, "along c": 0.478}, "log_mean_phonon_meV": 9.92, "squared_plasma_energy_eV2": {"along a": 30.4, "along b": 20.7, "along c": 12.7}}}, "RPBE": {"resistivity_uohm_cm": {"295 K": {"along a": 23.1, "along b": 29.7, "along c": 45.9, "mean": 30.4}, "373 K": {"along a": 29.5, "along b": 37.9, "along c": 58.8, "mean": 38.8}, "673 K": {"along a": 53.9, "along b": 68.8, "along c": 108.0, "mean": 70.9}}, "at_295_K": {"mean_free_path_nm": {"along a": 4.3, "along b": 4.68, "along c": 5.13}, "current_weighted_mean_free_path_nm": {"along a": 4.86, "along b": 5.11, "along c": 5.85}}, "on_the_0_K_Fermi_surface": {"electron_phonon_coupling": 0.474, "transport_coupling": {"along a": 0.548, "along b": 0.481, "along c": 0.477}, "log_mean_phonon_meV": 10.2, "squared_plasma_energy_eV2": {"along a": 27.0, "along b": 18.6, "along c": 11.9}}}, "r²SCAN with spin–orbit coupling": {"resistivity_uohm_cm": {"295 K": {"along a": 23.8, "along b": 29.8, "along c": 50.8, "mean": 31.4}, "373 K": {"along a": 30.3, "along b": 37.9, "along c": 65.1, "mean": 40.2}, "673 K": {"along a": 55.2, "along b": 68.6, "along c": 120.0, "mean": 73.2}}, "at_295_K": {"mean_free_path_nm": {"along a": 4.23, "along b": 4.91, "along c": 5.38}, "current_weighted_mean_free_path_nm": {"along a": 4.79, "along b": 5.26, "along c": 6.1}}, "on_the_0_K_Fermi_surface": {"electron_phonon_coupling": 0.483, "transport_coupling": {"along a": 0.576, "along b": 0.48, "along c": 0.475}, "log_mean_phonon_meV": 10.8, "squared_plasma_energy_eV2": {"along a": 27.4, "along b": 18.2, "along c": 10.7}}}}, "mean_resistivity_at_295_K": {"range_across_methods_as_percent_of_their_mean": 11.0, "over_copper's_in_the_same_functional": {"r²SCAN": 17.0, "PBEsol": 17.9, "RPBE": 16.3, "r²SCAN with spin–orbit coupling": 19.0}}, "convergence_in_r²SCAN_at_295_K": {"meshes": {"electrons": [10, 15, 8], "phonons": [2, 3, 2], "scattering": [12, 16, 8]}, "compared_with": {"electrons": [15, 20, 12], "phonons": [3, 5, 3], "scattering": [18, 24, 12]}, "largest_change_of_the_resistivity_along_an_axis_percent": 0.1}, "run_times": ["r²SCAN relaxation of the crystal, with a search for lower electronic states, in the DFT code (12 atoms): 296 s on 32 vCPUs (AMD EPYC).", "PBEsol relaxation of the crystal, with a search for lower electronic states, in the DFT code (12 atoms): 143 s on 32 vCPUs (AMD EPYC 9755).", "RPBE relaxation of the crystal, with a search for lower electronic states, in the DFT code (12 atoms): 172 s on 32 vCPUs (AMD EPYC).", "r²SCAN phonons and phonon-limited resistivity, in the DFT code, 2 runs (12 atoms): 2,899 to 8,189 s each on 32 vCPUs (AMD EPYC, Intel Xeon).", "PBEsol phonons and phonon-limited resistivity, in the DFT code, 2 runs (12 atoms): 2,038 to 4,022 s each on 32 vCPUs (AMD EPYC, AMD EPYC 9755).", "RPBE phonons and phonon-limited resistivity, in the DFT code, 2 runs (12 atoms): 1,277 to 5,571 s each on 32 vCPUs (AMD EPYC, Intel Xeon).", "phonons and phonon-limited resistivity in the DFT code, with no result as it passed its time limit, 2 runs: 43,204 s each on 32 vCPUs (Intel Xeon).", "r²SCAN with spin–orbit coupling phonons and phonon-limited resistivity, in the DFT code, 2 runs (12 atoms): 1,438 to 1,594 s each on one H100.", "r²SCAN phonons and phonon-limited resistivity, in the DFT code (12 atoms): 876 s on one H100."]}